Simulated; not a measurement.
{"formula": "Sr2(NO3)(OH)3", "space_group": "P-62m", "property": "point defect", "of": {"defect": "Pm on Sr's site"}, "method": {"name": "HSE06 supercell at one k-point, with the atoms held where r²SCAN left them after a search in PBEsol, and corrected for its size, with the 4f electrons of Pm held in the core, as many as Pm³⁺ has", "program": "VASP 6.6.1, with our DFT code for the band gap and the permittivities, and pydefect 0.10.1 for the correction", "known_error": "This sort of defect wasn't checked systematically, but donors' levels deeper than 0.1 eV were 0.3 eV from measured ones on average, and anion vacancies' 0.5 eV; any level at which the 4f shell of Pm gains or loses an electron is missing, and so is any charge that needs one."}, "notes": ["Charges from +1 to −1 were calculated, in a supercell of 72 atoms whose images lie 9.7 Å apart. There, at one mean-value k-point, away from Γ, VASP relaxed ten defect structures with PBEsol, and then, with r²SCAN, the best at each charge that the defect held. A relaxation stops, often at its first step in the second functional, once it is predicted to gain under 4 meV more in the first or 8 meV in the second, and that gain is counted. One that runs out of steps may have up to 50 meV left. The size correction (after Kumagai and Oba) uses a static permittivity of 7.8 to 8.8 by axis.", "Only the nearest neighbours are listed, so longer bonds may be left out.", "The remaining notes are on the crystal's structure and ground state.", "The gap in r²SCAN is typically 20 to 30% too narrow, by our tests."], "caution": "Some of these results are doubtful; see the notes after them.", "structure": {"cell": {"a": 6.596, "c": 3.555}, "sites": [["Sr", "2c", "1/3", "2/3", 0], ["N", "1a", 0, 0, 0], ["H", "3g", 0.3082, 0, 0.5], ["O", "3f", 0.8102, 0, 0], ["O", "3g", 0.4543, 0, 0.5]], "relaxed_in": "r²SCAN", "starting_structure": "a measured one from the Crystallography Open Database"}, "values": {"host_band_gap_eV": 4.74, "stable_charges": [1, 0], "further_charges_may_be_stable": true, "transition_levels": [{"charges": "+1/0", "above_valence_band_eV": 4.09, "below_conduction_band_eV": 0.66}]}, "ground_state": {"method": "r²SCAN", "program": "our DFT code", "energy_above_hull_meV_per_atom": 0, "magnetic_order": "none"}, "notes_on_the_results": {"notes": ["VASP then ran HSE06 on two of the defect's structures and on the perfect cell, with the atoms held. Those are the states that were stable in r²SCAN or might become so, and the hybrid hasn't tested any other charge. The valence-band top is the perfect cell's highest level, moved by r²SCAN's step from its k-point to the true top, and the gap of 4.7 eV is HSE06's by our DFT code.", "As the Fermi level rises through the gap, the defect's charge goes from +1 to 0. (+1/0) lies 4.09 eV above the valence-band top and 0.66 eV below the conduction-band bottom. No negative state was found to be stable in the gap (but no starting structure put a second electron into the first one's distortion).", "Counting from the valence-band top, the study from r²SCAN's energies, in the same gap, has (+1/0) at 3.06 eV. That study's energy at a charge of 0 isn't plain r²SCAN's, whose self-interaction tends to spread a carrier. The trapped electron's energy is taken from its orbital, as calculated in the same structure without that carrier. Not all of that study's levels are settled.", "At a charge of +1, it has 9 O at 2.46 to 2.75 Å and 6 H at 2.83 Å, where Sr had 9 O at 2.62 to 2.80 Å and 6 H at 2.90 Å. At a charge of 0, with one unpaired electron and 48% of the atoms' spin on one N, it has 9 O at 2.44 to 2.76 Å and 6 H at 2.81 to 2.91 Å, where Sr had 9 O at 2.62 to 2.80 Å and 6 H at 2.90 Å.", "With self-interaction taken out, the study in r²SCAN traps an electron 1.68 eV from the conduction-band bottom, at a charge of 0. Methods can differ by half an eV or more on such a carrier, even on one structure.", "The 4f electrons of Pm are held in the core, so any band edge, level or trapping that they would bring is left out. At a charge of −1 the extra electrons spread widely from each of the search's usual starting structures that settled in PBEsol, whose conduction band lies too low. So four distorted starting structures were relaxed again at a k-point where that band lies 0.13 eV higher. None gave a settled structure with those electrons localised in the gap. A DX centre isn't ruled out.", "HSE06 often makes so wide a gap too narrow, by a few tenths of an eV or, in the widest, by over 2 eV, so levels may lie further from one edge or both than is given, and one just inside the true gap may be missed."]}, "run_times": {"this_property": ["Our DFT code, r²SCAN single point (12 atoms, 112 k-points): 6 s on 4 vCPUs (AMD EPYC).", "Our DFT code, HSE06 single point with band energies (12 atoms, 54 k-points, bands at 2 k-points): 23 s on 16 vCPUs (AMD EPYC).", "Our DFT code, r²SCAN single point with band energies (12 atoms, 200 k-points, bands at 4 k-points): 7 s on 4 vCPUs (AMD EPYC).", "Our DFT code, r²SCAN DFPT Γ-point phonons, permittivity and Born charges with their ground state (12 atoms, 112 k-points, further k-points of its own for the field's response): 17 s on 16 vCPUs (AMD EPYC).", "pydefect, finite-size charge corrections, 14 runs: 2 to 7 s each on 4 vCPUs, summing to 41 s.", "Its runs, timed or not, include those on the perfect crystal, and the semilocal search for the defect's structures."]}}